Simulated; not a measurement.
{"material": "amorphous SiO₂/largely crystalline HfO₂ with an oxide layer of 50% Ce and 50% W", "family": "dipole layers between amorphous silica and largely crystalline hafnia", "design": {"dopant": "Ce", "codopant": "W", "share": 50}, "added_cations_1e14_per_cm2": {"Ce": 3.63, "W": 3.63}, "method": "Learned potentials made this structure. NEP89 quenched the two films, and PET-MAD relaxed them, and then, with every mass set to 25 u, melted the middle of the stack at 5000 K, held it at 3200 K for 4.5 ps, cooled it to 1400 K in 9 ps and then to 100 K, and relaxed it. r²SCAN at 500 eV (PAW, Γ point, dipole correction) then relaxed it for up to 12 steps, towards 0.12 eV/Å. Atoms tagged 0 stayed where the potentials put them, and those tagged 2 moved as one body. The undoped stacks' and crystalline oxides' values were calculated beforehand in the DFT code, with the same PAW files. A threshold shift is the vacuum step of a blank, which is the same stack with a layer of HfO₂, less this stack's.", "check_against_measurements": "This method missed its check: for six elements, differences between mean shifts were 0.32 V off, where 0.25 was allowed and predicting no change gives 0.44. That supports a large change's direction, and not its size. The other quantities are unchecked. No measured shift was compared for Ce. No measured shift was compared for W.", "limits": "There is no silicon channel, gate metal or fixed charge, and the layer was put at the interface by hand. The potentials have no explicit long-range electrostatics. PET-MAD's energies favour large dipoles more than r²SCAN's do, so it probably exaggerates differences between layers. The slab's free faces can set its gap. The melt's height is fixed by an assumed volume for each oxide, which the added thickness mostly repeats.", "note": "This is one small glass. Its step scatters from glass to glass by 0.6 to 1.2 V, depending on the layer, so only the mean of many is a prediction. A state's shares are as the DFT code divides it among the atoms, and another division would give other shares.", "zero_of_the_shifts": "The blank only adds HfO₂ to HfO₂, which should shift nothing, yet its vacuum step lies 0.26 ± 0.05 V from that of the stack with no layer, for an unknown cause. So the zero of these shifts is unsure by about that much, and those from the blank were mostly more negative than the measured ones.", "threshold_shift_of_all_cells_V": {"mean": -0.465, "standard_error": 0.059, "cells": 124, "mean_from_the_stack_with_no_layer": -0.196}, "r2SCAN": {"vacuum_step_hafnia_less_silica_eV": -1.356, "slab_gap_eV": 1.444, "highest_filled_state_shares": {"Si": 0.0, "O": 0.95, "Hf": 0.04, "Ce": 0.01, "W": 0.0}, "lowest_empty_state_shares": {"Si": 0.0, "O": 0.03, "Hf": 0.0, "Ce": 0.96, "W": 0.0}, "threshold_shift_V": 0.09, "largest_force_left_eV_per_angstrom": 0.113, "dopants": {"Ce": {"effective_coordination_number": 3.94, "oxygen_bond_angstrom": 2.17, "share_of_its_oxygens_on_Si": 0.33, "share_of_its_oxygens_on_Hf": 0.39}, "W": {"effective_coordination_number": 4.45, "oxygen_bond_angstrom": 1.835, "share_of_its_oxygens_on_Si": 0.11, "share_of_its_oxygens_on_Hf": 0.58}}, "Si_O_Si_bridges": 42, "oxygens_on_one_Si": 12, "O_O_bonds": 0}, "structure_from_the_learned_potentials": {"cell_angstrom": [10.5, 10.5, 30.0], "elements": "Si O Si O O O O O O Si O O Si O O O Si O O O Si O O O Si O O O O O Si O Si Si Si Si Si Si O O O O O Si Si O O O Si O O Si O Si Si O O Si O Si O O O O Si O O O O O Si O O O O Hf O O O O Hf O O Hf O Hf Hf O O O O O Hf O Hf O Hf O Hf Hf Hf O Hf O Hf O Hf O Hf O O Hf O O Hf O Hf O O O O O O Hf Hf Hf Hf O O O O Hf O O O O O O O O O Hf O O O O Ce O O O O O Ce O O O O Ce O O O W W O W O O Ce W O O O", "tags": "1101011001111011100000001111101011110001110010010010100110011011100100011222211212221212111121121112121222112221121122111211122112222222111122121111111111111111111111111111", "positions_angstrom": [[8.721, 1.243, 17.777], [5.677, 1.814, 12.22], [9.562, 9.841, 6.434], [8.343, 6.918, 12.779], [8.583, 8.67, 5.826], [4.1, 9.078, 20.783], [1.545, 1.178, 11.94], [3.155, 3.699, 7.989], [9.185, 4.072, 5.729], [3.494, 6.878, 10.881], [3.103, 0.492, 9.809], [0.257, 8.236, 11.995], [7.788, 8.269, 9.6], [2.905, 9.26, 7.721], [3.575, 8.315, 10.119], [5.877, 3.275, 9.983], [2.741, 9.485, 9.335], [1.441, 1.63, 7.424], [7.373, 2.01, 5.908], [2.531, 6.176, 7.439], [7.741, 3.559, 6.36], [5.068, 5.57, 7.718], [2.299, 7.861, 5.498], [6.284, 1.317, 8.18], [0.524, 6.588, 11.966], [1.404, 2.656, 9.7], [7.398, 6.879, 10.33], [3.532, 2.71, 11.05], [9.684, 10.457, 11.171], [8.574, 0.166, 7.45], [6.749, 1.643, 13.433], [7.752, 3.458, 8.015], [5.076, 5.719, 13.112], [6.976, 2.49, 9.1], [5.048, 3.033, 11.363], [8.098, 0.373, 11.042], [7.122, 0.737, 6.923], [2.515, 6.272, 5.821], [0.587, 4.054, 7.444], [1.271, 10.017, 14.418], [7.859, 0.711, 12.649], [3.638, 5.654, 9.821], [2.121, 0.061, 5.52], [1.067, 1.28, 5.855], [8.429, 6.142, 11.342], [4.037, 5.784, 5.344], [10.129, 0.573, 5.521], [1.204, 9.329, 9.76], [3.575, 5.255, 8.273], [0.416, 9.106, 6.945], [9.944, 2.817, 13.556], [7.108, 8.424, 6.524], [6.412, 5.638, 14.059], [5.492, 5.781, 6.158], [1.964, 9.177, 6.395], [9.384, 8.455, 9.588], [3.944, 5.596, 14.305], [1.657, 3.068, 8.161], [7.347, 8.009, 8.084], [2.346, 1.7, 10.657], [7.262, 9.614, 10.411], [6.373, 9.893, 6.365], [4.699, 6.828, 11.99], [2.101, 6.548, 11.607], [10.422, 9.073, 10.652], [0.985, 2.749, 5.146], [1.237, 5.369, 5.273], [7.953, 1.706, 10.148], [6.233, 7.219, 5.892], [6.572, 4.59, 5.832], [0.334, 4.105, 5.843], [9.978, 6.168, 10.766], [0.733, 6.94, 21.235], [2.347, 8.14, 23.033], [0.584, 3.207, 24.848], [4.096, 7.027, 23.32], [5.841, 5.62, 22.834], [0.392, 1.813, 21.2], [7.059, 4.466, 16.858], [7.6, 0.4, 24.785], [5.422, 10.43, 20.741], [4.092, 3.211, 24.847], [0.59, 0.398, 24.791], [4.089, 1.776, 23.322], [4.682, 2.637, 16.99], [0.596, 7.024, 23.327], [9.399, 6.152, 20.593], [7.588, 3.21, 24.844], [7.806, 4.384, 20.96], [8.149, 4.602, 11.735], [8.064, 7.083, 17.298], [9.906, 3.918, 16.657], [9.338, 4.36, 24.421], [7.204, 9.426, 20.739], [6.101, 5.596, 20.745], [2.334, 0.364, 22.836], [9.017, 10.208, 20.808], [0.012, 8.951, 17.391], [5.746, 0.478, 16.727], [2.338, 4.359, 24.422], [2.115, 1.466, 20.286], [5.84, 2.891, 23.026], [4.008, 7.639, 19.396], [4.088, 5.651, 24.788], [0.586, 1.773, 23.319], [4.102, 8.459, 24.848], [7.27, 8.686, 18.574], [1.455, 2.032, 15.581], [5.841, 4.361, 24.416], [7.595, 8.46, 24.846], [5.846, 8.143, 23.025], [2.055, 5.316, 20.731], [0.181, 4.468, 20.758], [9.339, 5.62, 22.841], [9.204, 3.067, 20.593], [0.485, 9.827, 20.24], [9.349, 9.612, 24.417], [9.349, 8.141, 23.033], [2.312, 8.683, 18.691], [9.862, 1.101, 16.629], [4.088, 6.415, 21.17], [0.6, 8.456, 24.854], [5.686, 10.198, 18.748], [3.847, 4.066, 18.271], [8.952, 4.547, 13.561], [7.591, 1.776, 23.315], [5.848, 9.609, 24.417], [7.649, 6.851, 21.303], [9.505, 2.363, 18.731], [5.843, 0.367, 22.834], [7.587, 5.652, 24.794], [7.596, 7.027, 23.321], [4.092, 0.4, 24.79], [2.337, 2.888, 23.036], [9.344, 0.366, 22.83], [2.332, 5.615, 22.838], [1.603, 1.369, 18.316], [1.89, 3.856, 17.504], [6.015, 7.2, 19.364], [2.59, 3.409, 20.024], [0.59, 5.648, 24.798], [2.347, 9.609, 24.422], [7.957, 1.512, 21.117], [9.338, 2.894, 23.028], [2.456, 7.716, 15.606], [4.463, 7.743, 17.384], [1.912, 9.958, 16.36], [5.051, 4.276, 12.381], [2.975, 5.883, 19.034], [8.564, 10.447, 18.759], [5.227, 7.926, 14.83], [5.983, 1.097, 14.754], [7.786, 7.889, 14.736], [5.32, 4.279, 19.527], [7.31, 3.071, 13.999], [4.019, 1.398, 21.059], [7.291, 1.699, 17.261], [0.055, 0.886, 13.495], [4.396, 5.274, 16.705], [0.171, 5.596, 13.172], [9.137, 8.168, 19.723], [8.564, 5.311, 17.065], [4.058, 7.009, 15.778], [0.423, 6.58, 18.843], [0.51, 8.364, 18.962], [6.924, 9.349, 16.676], [8.918, 9.331, 14.436], [5.492, 3.753, 15.348], [0.703, 2.607, 17.053], [8.87, 5.126, 18.857], [3.826, 10.461, 16.418], [8.914, 5.79, 15.271]]}, "structure_after_r2SCAN": {"cell_angstrom": [10.5, 10.5, 30.0], "elements": "Si O Si O O O O O O Si O O Si O O O Si O O O Si O O O Si O O O O O Si O Si Si Si Si Si Si O O O O O Si Si O O O Si O O Si O Si Si O O Si O Si O O O O Si O O O O O Si O O O O Hf O O O O Hf O O Hf O Hf Hf O O O O O Hf O Hf O Hf O Hf Hf Hf O Hf O Hf O Hf O Hf O O Hf O O Hf O Hf O O O O O O Hf Hf Hf Hf O O O O Hf O O O O O O O O O Hf O O O O Ce O O O O O Ce O O O O Ce O O O W W O W O O Ce W O O O", "tags": "1101011001111011100000001111101011110001110010010010100110011011100100011222211212221212111121121112121222112221121122111211122112222222111122121111111111111111111111111111", "positions_angstrom": [[9.08, 1.164, 17.751], [5.726, 1.858, 12.268], [9.562, 9.841, 6.434], [8.38, 7.208, 12.675], [8.583, 8.67, 5.826], [4.526, 8.981, 20.742], [1.584, 1.039, 11.851], [3.155, 3.699, 7.989], [9.185, 4.072, 5.729], [3.586, 6.935, 10.843], [3.175, 0.531, 9.752], [0.341, 8.339, 11.98], [7.837, 8.23, 9.583], [2.905, 9.26, 7.721], [3.668, 8.365, 10.081], [5.877, 3.27, 9.995], [2.803, 9.518, 9.315], [1.441, 1.63, 7.424], [7.373, 2.01, 5.908], [2.531, 6.176, 7.439], [7.741, 3.559, 6.36], [5.068, 5.57, 7.718], [2.299, 7.861, 5.498], [6.284, 1.317, 8.18], [0.645, 6.685, 11.97], [1.437, 2.661, 9.708], [7.51, 6.814, 10.291], [3.543, 2.701, 11.131], [9.725, 10.471, 11.055], [8.574, 0.166, 7.45], [6.872, 1.622, 13.394], [7.752, 3.458, 8.015], [5.144, 5.786, 13.057], [6.967, 2.495, 9.088], [5.067, 3.046, 11.39], [8.137, 0.359, 10.964], [7.122, 0.737, 6.923], [2.515, 6.272, 5.821], [0.587, 4.054, 7.444], [1.619, 10.122, 14.436], [7.92, 0.678, 12.567], [3.631, 5.677, 9.817], [2.121, 0.061, 5.52], [1.067, 1.28, 5.855], [8.545, 6.214, 11.392], [4.037, 5.784, 5.344], [10.129, 0.573, 5.521], [1.267, 9.337, 9.719], [3.575, 5.255, 8.273], [0.416, 9.106, 6.945], [10.18, 2.634, 13.577], [7.108, 8.424, 6.524], [6.472, 5.685, 14.017], [5.492, 5.781, 6.158], [1.964, 9.177, 6.395], [9.434, 8.438, 9.54], [4.012, 5.743, 14.242], [1.657, 3.068, 8.161], [7.347, 8.009, 8.084], [2.389, 1.688, 10.638], [7.303, 9.586, 10.373], [6.373, 9.893, 6.365], [4.831, 6.87, 11.902], [2.22, 6.673, 11.642], [10.474, 9.086, 10.579], [0.985, 2.749, 5.146], [1.237, 5.369, 5.273], [7.966, 1.713, 10.114], [6.233, 7.219, 5.892], [6.572, 4.59, 5.832], [0.334, 4.105, 5.843], [10.092, 6.246, 10.795], [1.074, 6.794, 21.184], [2.72, 7.954, 22.98], [0.957, 3.02, 24.795], [4.469, 6.84, 23.267], [6.215, 5.434, 22.781], [0.783, 1.668, 21.155], [7.261, 4.415, 16.776], [7.973, 0.214, 24.732], [5.835, 10.339, 20.683], [4.465, 3.024, 24.793], [0.964, 0.211, 24.738], [4.463, 1.589, 23.268], [4.981, 2.684, 16.862], [0.969, 6.837, 23.273], [9.742, 6.012, 20.5], [7.961, 3.023, 24.791], [8.182, 4.241, 20.857], [8.337, 4.683, 11.853], [8.325, 7.058, 17.108], [10.149, 3.905, 16.56], [9.711, 4.173, 24.368], [7.563, 9.257, 20.667], [6.463, 5.477, 20.669], [2.707, 0.177, 22.783], [9.373, 10.017, 20.759], [0.378, 8.848, 17.313], [6.09, 0.43, 16.691], [2.711, 4.172, 24.368], [2.523, 1.442, 20.258], [6.213, 2.705, 22.973], [4.397, 7.572, 19.344], [4.462, 5.464, 24.734], [0.959, 1.587, 23.266], [4.475, 8.272, 24.795], [7.626, 8.582, 18.49], [1.838, 2.124, 15.667], [6.214, 4.174, 24.362], [7.969, 8.273, 24.793], [6.22, 7.957, 22.972], [2.407, 5.241, 20.667], [0.529, 4.337, 20.616], [9.712, 5.433, 22.787], [9.573, 2.91, 20.611], [0.804, 9.635, 20.188], [9.722, 9.425, 24.364], [9.722, 7.955, 22.98], [2.669, 8.572, 18.672], [10.261, 1.038, 16.633], [4.468, 6.298, 21.115], [0.974, 8.27, 24.8], [6.083, 10.115, 18.689], [4.172, 4.067, 18.203], [9.292, 4.354, 13.553], [7.964, 1.589, 23.262], [6.222, 9.422, 24.363], [8.012, 6.701, 21.249], [9.826, 2.328, 18.687], [6.216, 0.18, 22.781], [7.96, 5.466, 24.74], [7.969, 6.84, 23.267], [4.466, 0.214, 24.736], [2.71, 2.701, 22.983], [9.718, 0.18, 22.777], [2.705, 5.429, 22.785], [1.937, 1.368, 18.33], [2.111, 3.91, 17.64], [6.392, 7.086, 19.296], [3.01, 3.36, 20.013], [0.963, 5.462, 24.745], [2.72, 9.422, 24.368], [8.317, 1.341, 21.081], [9.711, 2.707, 22.975], [2.739, 7.833, 15.678], [4.865, 7.713, 17.337], [2.186, 10.094, 16.372], [5.095, 4.311, 12.384], [3.35, 5.842, 18.989], [8.928, 10.36, 18.72], [5.45, 8.048, 14.761], [6.205, 0.996, 14.714], [8.014, 7.942, 14.688], [5.682, 4.194, 19.407], [7.481, 3.041, 13.94], [4.417, 1.292, 21.025], [7.654, 1.615, 17.208], [0.12, 0.585, 13.395], [4.628, 5.285, 16.599], [0.303, 5.669, 13.162], [9.472, 8.015, 19.6], [8.783, 5.256, 16.94], [4.321, 7.091, 15.724], [0.801, 6.445, 18.771], [0.874, 8.23, 18.875], [7.262, 9.313, 16.578], [9.202, 9.443, 14.355], [5.675, 3.836, 15.232], [0.99, 2.651, 17.086], [9.083, 5.194, 18.726], [4.132, 10.492, 16.6], [9.025, 5.7, 15.115]]}, "run_times": ["melt and quench of 2 cells with the learned potential PET-MAD, 64 runs (172 atoms): 3,196 to 5,453 s each on 4 vCPUs (AMD EPYC).", "r²SCAN relaxation, 128 runs (172 atoms): 432 to 8,788 s each on 16 vCPUs (AMD EPYC, Intel Xeon).", "HSE06 single point, 4 runs (172 atoms): 599 to 1,943 s each on 16 vCPUs (AMD EPYC, Intel Xeon)."]}